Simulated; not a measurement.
{"formula": "MgBeS2", "space_group": "I-42d", "property": "infrared spectrum", "method": {"name": "r²SCAN, from the harmonic vibrations at Γ and the Born charges", "program": "dft", "known_error": "In our tests of r²SCAN on 200 measured infrared and Raman lines of 41 crystals, half of the frequencies were within 1.6% and nine in ten within 7%, soft ones worst, but no intensity was compared with a measurement."}, "notes": ["By symmetry, the optical modes are A1 + 3B1, seen in Raman spectra alone; 3B2 + 6E, seen in both Raman and infrared spectra; and 2A2, seen in neither.", "Only a few kinds of bond are examined in naming a mode's motion, so it may also stretch others.", "The lines are at their harmonic, transverse frequencies. Stability away from Γ wasn't calculated. Intensities are areas, averaged over directions and for a mole of the formula as it's written. A relative one has the largest as 100, and is null where symmetry forbids the line. Brackets give the direction of the field that is absorbed. Only the main shares of the kinetic energy are given.", "The remaining notes are on the crystal's structure and ground state.", "The gap in r²SCAN is typically 20 to 30% too narrow, by our tests."], "caution": "Some of these results are doubtful; see the notes after them.", "structure": {"cell": {"a": 5.361, "c": 10.105}, "sites": [["Mg", "4a", 0, 0, 0], ["Be", "4b", 0, 0, 0.5], ["S", "8d", 0.2986, 0.25, 0.125]], "relaxed_in": "r²SCAN", "starting_structure": "a calculated one from the Alexandria database"}, "values": {"infrared_active_lines": 9, "strongest_line_cm-1": 520, "its_intensity_km_per_mol": 657, "total_intensity_km_per_mol": 2108, "highest_polar_longitudinal_frequency_cm-1": 590, "lines": [{"frequency_cm-1": 156, "symmetry": "E (⊥ c)", "relative_intensity": 0, "raman_active": true, "kinetic_energy": "S 58%, Mg 40%"}, {"frequency_cm-1": 201, "symmetry": "B2 (∥ c)", "relative_intensity": 5, "raman_active": true, "kinetic_energy": "S 45%, Mg 43%"}, {"frequency_cm-1": 203, "symmetry": "B1", "relative_intensity": null, "raman_active": true, "kinetic_energy": "Mg 60%, S 35%"}, {"frequency_cm-1": 240, "symmetry": "E (⊥ c)", "relative_intensity": 8, "raman_active": true, "kinetic_energy": "S 72%, Mg 16%"}, {"frequency_cm-1": 292, "symmetry": "A2", "relative_intensity": null, "raman_active": false, "kinetic_energy": "S 100%"}, {"frequency_cm-1": 301, "symmetry": "A1", "relative_intensity": null, "raman_active": true, "kinetic_energy": "S 100%"}, {"frequency_cm-1": 334, "symmetry": "A2", "relative_intensity": null, "raman_active": false, "kinetic_energy": "S 100%"}, {"frequency_cm-1": 348, "symmetry": "B2 (∥ c)", "relative_intensity": 22, "raman_active": true, "kinetic_energy": "S 67%, Mg 32%"}, {"frequency_cm-1": 352, "symmetry": "E (⊥ c)", "relative_intensity": 45, "raman_active": true, "kinetic_energy": "Mg 59%, S 40%"}, {"frequency_cm-1": 355, "symmetry": "E (⊥ c)", "relative_intensity": 15, "raman_active": true, "kinetic_energy": "Mg 58%, S 42%"}, {"frequency_cm-1": 367, "symmetry": "B1", "relative_intensity": null, "raman_active": true, "kinetic_energy": "S 64%, Mg 36%"}, {"frequency_cm-1": 465, "symmetry": "E (⊥ c)", "relative_intensity": 42, "raman_active": true, "kinetic_energy": "Be 86%", "motion": "stretches Be–S"}, {"frequency_cm-1": 477, "symmetry": "B2 (∥ c)", "relative_intensity": 83, "raman_active": true, "kinetic_energy": "Be 77%, S 22%", "motion": "stretches Be–S"}, {"frequency_cm-1": 520, "symmetry": "E (⊥ c)", "relative_intensity": 100, "raman_active": true, "kinetic_energy": "Be 90%", "motion": "stretches Be–S"}, {"frequency_cm-1": 538, "symmetry": "B1", "relative_intensity": null, "raman_active": true, "kinetic_energy": "Be 94%", "motion": "stretches Be–S"}]}, "ground_state": {"method": "r²SCAN", "program": "dft", "energy_above_hull_meV_per_atom": 63, "magnetic_order": "none"}, "notes_on_the_results": {"notes": ["The second strongest line, at 477 cm⁻¹, is 83% as strong as the strongest, so a small error could make them change places.", "The Born charges, as means over directions and each element's atoms, are 1.96 for Mg, 1.76 for Be and −1.86 for S."]}, "run_times": {"this_property": ["r²SCAN DFPT Γ-point phonons, permittivity and Born charges with their ground state (8 atoms, 75 k-points, further k-points of its own for the field's response): 24 s on 4 vCPUs (AMD EPYC)."]}}